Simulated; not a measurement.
{"formula": "Y3Zn4Al2", "space_group": "C2/m", "property": "plasma frequency and Fermi velocity", "method": {"name": "r²SCAN", "program": "The DFT code and BoltzTraP2 26.3.1", "known_error": "In our tests on 28 metals, its plasma frequencies missed the measured ones by 13% in the median and were mostly too high, most of all in the magnets Fe and FeSn, at 1.7 and 2.6 times the measured."}, "notes": ["BoltzTraP2 interpolated the bands from 2466 irreducible k-points. The sums over the Fermi surface are at 300 K, without spin–orbit coupling. The plasma frequency is Drude's, unscreened. All electrons are taken to have one mean free path λ, which isn't calculated. Correlations that make electrons heavier are left out."], "structure": {"cell": {"a": 10.544, "b": 4.428, "c": 8.476, "beta": 111.82}, "sites": [["Y", "2a", 0, 0, 0], ["Y", "4i", 0.3383, 0, 0.3257], ["Zn", "4i", 0.0718, 0, 0.4066], ["Zn", "4i", 0.2833, 0, 0.9515], ["Al", "4i", 0.3795, 0, 0.7144]], "relaxed_in": "r²SCAN", "starting_structure": "a calculated one from the Alexandria database"}, "values": {"plasma_frequency_eV": 3.91, "rms_fermi_velocity_1e5_m_per_s": 4.48, "resistivity_times_mean_free_path_1e-16_ohm_m2": 15.6, "lowest_plasma_frequency_eV": 3.65, "highest_plasma_frequency_eV": 4.23, "resistivity_times_mean_free_path_along_best_axis_1e-16_ohm_m2": 12.9, "resistivity_times_mean_free_path_along_worst_axis_1e-16_ohm_m2": 18.6}, "ground_state": {"method": "r²SCAN", "program": "dft", "energy_above_hull_meV_per_atom": 5, "magnetic_order": "none"}, "notes_on_the_results": {"notes": ["The plasma frequency is 4.23 eV at 15° from the normal to the bc plane, 3.84 at 15° from c and 3.65 along b, with a root mean square of 3.91. On their own k-mesh, these sums have 0.60 states per eV and atom at the Fermi level.", "The resistivity times λ is 12.9 × 10⁻¹⁶ Ω m² at 18° from the normal to the bc plane, 16.6 at 18° from c and 18.6 along b, with a harmonic mean of 15.6."]}, "run_times": {"this_property": ["r²SCAN single point with band energies, 7 runs (9 atoms, 240 k-points): from 8 s (bands at 134 k-points) to 48 s (bands at 2,466 k-points) on 16 vCPUs (AMD EPYC), summing to 2.1 min.", "BoltzTraP2, band interpolation and Boltzmann transport, 4 runs (9 atoms): from 4 s (6 bands, 134 irreducible k-points) to 48 s (7 bands, 2,466 irreducible k-points) on 4 vCPUs (AMD EPYC), summing to 65 s.", "Together these used 39 vCPU-minutes."]}}